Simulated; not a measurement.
{"formula": "Ba4SrCa2", "space_group": "R-3m", "property": "Bader charges", "method": {"name": "r²SCAN, with Bader's analysis of the density", "program": "our DFT code", "known_error": "In our tests on over 100 crystals, our DFT code's and VASP's mean charges of an element differed by 0.01 e in the median, and by about 0.3 e at most, in perchlorates, where our DFT code's match a calculation with all the electrons."}, "notes": ["Sites are numbered by element in the order of the structure's list, and are given only where an element's atoms differ by 0.05 e or more.", "A Bader charge is not an oxidation state: in a salt it's usually smaller, and in an alloy it also counts how the atoms share the space.", "Our own script averages the atoms' charges, and gives any maximum of the density on a bond between two like atoms of a non-metal or metalloid to those atoms.", "Electrons between the atoms, as in an electride, count as an atom's unless the density has a maximum there."], "structure": {"cell": {"a": 6.816, "c": 29.225}, "sites": [["Ba", "6c", 0, 0, 0.2815], ["Ba", "6c", 0, 0, 0.4314], ["Sr", "3a", 0, 0, 0], ["Ca", "6c", 0, 0, 0.1434]], "relaxed_in": "r²SCAN", "starting_structure": "a calculated one from the Alexandria database"}, "values": {"mean_charges_e": {"Ba": 0.31, "Sr": 0.07, "Ca": -0.59}, "charges_of_unlike_sites_e": {"Ba1": 0.26, "Ba2": 0.37}, "mean_basin_volumes_Å3": {"Ba": 52.6, "Sr": 53.9, "Ca": 62.3}, "electrons_outside_the_atoms_per_formula_unit": 0.14}, "ground_state": {"method": "r²SCAN", "program": "our DFT code", "energy_above_hull_meV_per_atom": 31, "magnetic_order": "none"}, "notes_on_the_results": {"notes": ["The density has maxima away from the nuclei, whose 0.14 electrons per formula unit belong to no atom."]}, "run_times": {"this_property": ["Our DFT code, r²SCAN single point with Bader charges (7 atoms, 256 k-points): 18 s on 4 vCPUs (Intel Xeon)."]}}